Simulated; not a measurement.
{"formula": "Y6Ir2Sn", "space_group": "Immm", "property": "Mössbauer parameters", "of": {"nucleus": "119Sn"}, "method": {"name": "r²SCAN", "program": "dft", "known_error": "In our tests its isomer shifts missed 27 measured ones by 0.12 mm/s on average, and its splittings were typically a quarter off, and too large for tin(II)."}, "notes": ["The parameters are for atoms at rest. Velocities are for the γ ray of 23.87 keV. The splitting has the sign of eQVzz, for the excited level's tabulated quadrupole moment Q of −132 mb (Stone, IAEA, INDC(NDS)-0833, 2021). A site's number counts its element's sites in the structure's order.", "The isomer shift is against CaSnO₃ or SnO₂, from the density at the nucleus by a straight line that is fitted to the measured shifts of 27 sites. How well it ranks similar crystals hasn't been tested.", "Spin–orbit coupling is left out, which can move the gradients at and beside Ir and Sn. In our tests it moved some heavy elements' by next to nothing, and Bi's in Bi₂Se₃ by over half."], "structure": {"cell": {"a": 9.516, "b": 9.699, "c": 10.307}, "sites": [["Y", "8l", 0, 0.2938, 0.2371], ["Y", "8m", 0.1885, 0, 0.1705], ["Y", "8n", 0.2831, 0.3184, 0], ["Ir", "4g", 0, 0.165, 0], ["Ir", "4i", 0, 0, 0.3732], ["Sn", "2b", 0, 0.5, 0.5], ["Sn", "2d", 0.5, 0, 0.5]], "relaxed_in": "r²SCAN", "starting_structure": "a calculated one from the Alexandria database"}, "values": {"sites": {"Sn1": {"isomer_shift_mm_per_s": 1.7, "quadrupole_splitting_mm_per_s": -0.35, "Vzz_1e21_V_per_m2": 4.03, "asymmetry": 0.55, "Vzz_axis": "along b"}, "Sn2": {"isomer_shift_mm_per_s": 1.85, "quadrupole_splitting_mm_per_s": -0.9, "Vzz_1e21_V_per_m2": 10.5, "asymmetry": 0.48, "Vzz_axis": "along b (towards a neighbouring Ir)"}}, "mean_isomer_shift_mm_per_s": 1.78}, "ground_state": {"method": "r²SCAN", "program": "dft", "energy_above_hull_meV_per_atom": 44, "magnetic_order": "none"}, "notes_on_the_results": {"notes": ["By Löwdin's projections, Sn1's valence shell holds 1.40 s and 3.41 p electrons, of which the p orbital along the axis of Vzz holds 1.11 electrons, and the two across it 1.15 each on average; Sn2's valence shell holds 1.38 s and 3.20 p electrons, of which the p orbital along the axis of Vzz holds 0.98 electrons, and the two across it 1.11 each on average. These counts move charge from anions to cations, so they compare only between sites with like neighbours, and to about 0.03 electron. In our tests an imbalance of under 0.2 electron followed the gradient poorly. In a few test crystals an s electron was worth about +3.6 mm/s of shift, and a p electron −0.4."]}, "run_times": {"this_property": ["r²SCAN single point with electric field gradients, 2 runs (18 atoms): 26 s (500 k-points) and 29 s (192 k-points) on 16 vCPUs.", "r²SCAN single point (18 atoms, 192 k-points): 27 s on 16 vCPUs (Intel Xeon).", "Together these used 22 vCPU-minutes."]}}